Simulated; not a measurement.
{"material": "an amorphous solid of 5.0% Ga, 20.0% Ge, 75.0% Se by atoms", "nominal_atomic_percent": {"Ga": 5.0, "Ge": 20.0, "Se": 75.0}, "how_its_cells_were_made": "A learned potential (a NEP) cooled 6 melts of about 100 atoms (starting temperature 1200 K) at 0.7 K/ps, under 0.3 GPa, and another, PET-MAD, annealed them. VASP, in r²SCAN+rVV10 without spin, then relaxed each glass's atoms and volume at 0 K. The melts were cooled under a load, which was chosen to bring six trial glasses near their measured densities. So fast a quench leaves more disorder than a real glass has, and the composition may really crystallise or unmix.", "cell": "Number 3 of 6. One cell's values scatter about the glass's.", "atoms_in_the_cell": {"Ga": 4, "Ge": 20, "Se": 74}, "structure": {"method": "A learned potential's quench, last relaxed in r²SCAN+rVV10 by our DFT code.", "cubic_cell_side_angstrom": 14.381, "positions_angstrom": {"Ga": [[5.58, 2.09, 10.09], [4.06, 7.48, 9.21], [10.95, 13.34, 11.31], [9.47, 4.11, 5.02]], "Ge": [[2.56, 6.66, 3.62], [0.47, 13.49, 7.0], [10.98, 0.52, 4.76], [5.38, 8.84, 4.3], [12.5, 6.64, 13.27], [12.72, 4.79, 8.29], [10.68, 2.57, 1.9], [1.18, 6.8, 6.98], [10.92, 1.0, 13.52], [11.5, 10.32, 9.68], [5.06, 13.32, 1.17], [14.1, 13.67, 3.33], [1.66, 12.91, 0.46], [5.96, 9.72, 10.84], [8.12, 9.4, 2.99], [3.73, 0.48, 12.57], [1.35, 6.37, 0.35], [7.88, 3.54, 12.66], [14.05, 2.04, 7.7], [2.42, 10.32, 7.84]], "Se": [[1.57, 13.86, 12.64], [12.95, 3.59, 6.24], [7.01, 5.91, 2.88], [8.98, 2.21, 0.09], [7.3, 10.78, 13.98], [6.15, 8.59, 8.79], [9.88, 8.09, 2.03], [9.42, 13.3, 9.47], [10.9, 9.33, 6.48], [11.68, 9.31, 2.95], [11.04, 8.08, 10.52], [12.85, 14.38, 7.94], [9.56, 0.73, 2.9], [3.95, 10.72, 4.66], [7.6, 1.65, 11.34], [8.09, 0.71, 6.91], [13.47, 7.02, 8.07], [5.23, 13.42, 3.53], [7.52, 9.05, 5.29], [10.99, 4.48, 3.16], [13.16, 1.27, 4.21], [0.33, 12.14, 5.06], [4.4, 11.3, 6.86], [5.47, 13.39, 11.31], [2.34, 8.52, 0.45], [11.0, 8.46, 12.86], [5.99, 3.97, 8.63], [10.09, 2.06, 6.48], [1.04, 12.02, 8.75], [7.01, 13.11, 14.23], [9.39, 5.25, 11.96], [12.67, 12.69, 1.73], [12.65, 10.48, 7.62], [6.03, 1.32, 3.64], [5.48, 8.06, 12.58], [7.2, 4.02, 4.28], [5.97, 8.98, 2.0], [9.87, 5.88, 6.6], [4.14, 11.33, 10.85], [14.32, 11.29, 0.83], [11.35, 4.56, 13.11], [1.4, 5.39, 12.57], [11.56, 1.3, 11.32], [2.96, 5.7, 8.09], [8.81, 11.63, 2.57], [6.12, 1.55, 5.96], [3.6, 11.56, 0.63], [8.52, 12.59, 4.67], [5.19, 14.29, 9.13], [9.25, 11.01, 9.03], [0.86, 5.63, 4.92], [10.36, 4.88, 8.66], [4.7, 6.25, 11.33], [1.42, 9.01, 6.14], [14.15, 3.41, 9.63], [7.98, 5.64, 0.8], [12.63, 11.63, 11.19], [3.59, 2.5, 11.41], [12.55, 1.93, 0.62], [1.57, 0.19, 2.15], [13.46, 6.41, 1.05], [10.33, 13.14, 13.66], [4.51, 6.76, 4.99], [12.17, 8.13, 4.9], [6.21, 4.5, 14.03], [4.47, 1.1, 0.36], [1.71, 1.15, 6.87], [6.78, 5.32, 10.32], [2.46, 9.12, 9.92], [14.21, 6.86, 11.61], [10.7, 12.71, 5.58], [7.98, 10.67, 11.68], [2.7, 5.09, 1.83], [1.79, 8.76, 2.72]]}}, "density": {"method": "The volume that VASP's r²SCAN+rVV10 gave after the learned potential's quench.", "known_error": "It was about 4% under the measured density in 32 chalcogenide glasses and films.", "g_per_cm3": 4.23}, "thermal_conductivity": {"method": "Calculated by the harmonic theory of Allen and Feldman, in r²SCAN+rVV10 without spin, by our plane-wave PAW DFT code. That relaxed the cell's atoms again at its volume, to 0.003 eV/Å, and found its force constants by perturbation theory, at 420 eV and Γ. They were interpolated to 4×4×4 wavevectors, with the long-ranged forces of the Born charges. A mode's diffusivity sums its couplings to the others by the heat flux, and we gave that sum's delta function a Gaussian's standard deviation of 0.4 meV, which is four spacings of the lower half of the modes. The modes have Bose–Einstein statistics, and the structure is frozen at every temperature. Anharmonicity, the long free paths of sound waves, any electrons' heat and a film's interfaces are left out.", "known_error": "It usually reads low, and it failed its check on changes. For about 35 chalcogenide glasses and films at room temperature, it gave a median of about 0.75 of the measured value, and 0.6 to 1.15 for eight in ten. Most bulk selenides read about 0.7, as did Ge₂Sb₂Te₅, the best-measured film, while one laboratory's films and two Te-rich glasses mostly read high. It followed the changes among bulk Ge–Ga–Se glasses, but among like tellurides it did worse than assuming none. Other temperatures are unchecked, and many such glasses soften or crystallise below 600 K.", "at_300_k_w_per_m_k": 0.141, "along_x_y_and_z_at_300_k_w_per_m_k": [0.123, 0.158, 0.142], "by_temperature_w_per_m_k": {"100 K": 0.126, "150 K": 0.134, "200 K": 0.138, "250 K": 0.14, "300 K": 0.141, "400 K": 0.142, "500 K": 0.143, "600 K": 0.143}}, "dielectric_response": {"method": "Perturbation theory in r²SCAN+rVV10 by our DFT code, on one shifted k-point, with the ions' part from the harmonic modes at Γ. One soft mode can dominate that part in a cell.", "known_error": "These weren't checked against measurements, and defect levels in a quenched cell's gap can inflate them. In 99 chalcogenide cells the electronic constant was a median 6% above that of a method in VASP, and the static one 9%.", "electronic_dielectric_constant": 6.55, "static_dielectric_constant": 9.16, "mean_born_charges_e": {"Ga": 2.21, "Ge": 2.43, "Se": -0.78}}, "run_times": ["r²SCAN+rVV10 relaxation, perturbation theory with a field and Allen–Feldman sums in our DFT code (98 atoms): 3,766 s on 16 vCPUs (AMD EPYC)."]}